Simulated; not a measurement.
{"formula": "C6H16Cl6HfN2S2", "space_group": "P2_1/c", "property": "band gap", "method": {"name": "HSE06, without phonons or spin–orbit coupling, but for the values that name the coupling", "program": "dft", "known_error": "In our tests on crystals of molecules or rare-gas atoms, HSE06's gap was 2 to 4.6 eV narrower than our G₀W₀'s and 3.8 narrower than one measured band gap, though 0.3 above one edge of absorption."}, "notes": ["The change that spin–orbit coupling makes to the gap is from HSE06 made self-consistent with it."], "values": {"band_gap_eV": 4.98, "gap_type": "direct", "valence_top_at": "Γ", "conduction_bottom_at": "Γ", "least_direct_gap_eV": 4.98, "band_gap_with_spin_orbit_eV": 4.98, "least_direct_gap_with_spin_orbit_eV": 4.98}, "structure": {"cell": {"a": 7.713, "b": 15.336, "c": 7.737, "beta": 109.73}, "sites": [["N", "4e", 0.3525, 0.1477, 0.6728], ["H", "4e", 0.0986, 0.2083, 0.6136], ["H", "4e", 0.194, 0.2123, 0.4358], ["H", "4e", 0.1577, 0.0482, 0.59], ["H", "4e", 0.2851, 0.219, 0.1313], ["H", "4e", 0.3065, 0.0584, 0.4591], ["H", "4e", 0.2652, 0.7228, 0.4722], ["H", "4e", 0.3909, 0.0122, 0.685], ["H", "4e", 0.4162, 0.6026, 0.6307], ["Hf", "2a", 0, 0, 0], ["C", "4e", 0.226, 0.2174, 0.5838], ["C", "4e", 0.2992, 0.0603, 0.5976], ["C", "4e", 0.503, 0.1598, 0.8094], ["S", "4e", 0.4143, 0.7407, 0.1], ["Cl", "4e", 0.08, 0.6102, 0.3078], ["Cl", "4e", 0.1093, 0.6002, 0.7627], ["Cl", "4e", 0.313, 0.0588, 0.08]], "relaxed_in": "r²SCAN+rVV10", "starting_structure": "a measured one from the Crystallography Open Database"}, "ground_state": {"method": "r²SCAN+rVV10", "program": "dft", "energy_above_hull_meV_per_atom": 133, "band_gap_eV": 4.06, "band_gap_with_spin_orbit_eV": 4.06, "magnetic_order": "none"}, "notes_on_the_results": {"notes": ["The remaining notes are on the crystal's structure and ground state.", "Its volume ends 8% smaller than in the measured structure from which it began. The calculation leaves out thermal and zero-point expansion."]}, "run_times": {"this_property": ["HSE06 single point with band energies (66 atoms, 10 k-points, bands at 6 k-points): 42 s on 32 vCPUs (Intel Xeon).", "HSE06 single point (66 atoms, 6 k-points): 21 s on 32 vCPUs (Intel Xeon).", "HSE06+SOC single point (66 atoms, 6 k-points): 2.7 min on 32 vCPUs (Intel Xeon).", "Together these used 2.0 vCPU-hours."]}}